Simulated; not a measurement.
{"formula": "Sb2S3", "space_group": "C2/m", "property": "point defect", "of": {"defect": "Te on Sb's site", "site": ["Sb", "4i", 0.1284, 0, 0.4894]}, "method": {"name": "r²SCAN+rVV10 supercell at one k-point, searched from several starting structures in PBEsol, corrected for its size, and set against HSE06's band edges", "program": "VASP 6.6.1, with our DFT code for the band edges and the permittivity, and pydefect 0.10.1 for the correction"}, "notes": ["Only the nearest neighbours are listed, so longer bonds may be left out.", "The remaining notes are on the crystal's structure and ground state.", "The gap in r²SCAN+rVV10 is typically 20 to 30% too narrow, by our tests."], "caution": "Some of these results are doubtful; see the notes after them.", "structure": {"cell": {"a": 13.762, "b": 3.805, "c": 11.176, "beta": 80.95}, "sites": [["Sb", "4i", 0.1284, 0, 0.4894], ["Sb", "4i", 0.2847, 0, 0.8319], ["S", "4i", 0.1342, 0, 1.0729], ["S", "4i", 0.2925, 0, 0.3682], ["S", "4i", 0.4263, 0, 0.6556]], "relaxed_in": "r²SCAN+rVV10", "starting_structure": "a guess, made by putting other elements into a known structure and scaling its cell"}, "values": {"host_band_gap_eV": 1.61, "stable_charges": [1, -1], "transition_levels": [{"charges": "+1/-1", "above_valence_band_eV": 1.02, "below_conduction_band_eV": 0.59}], "formation_energy_with_fermi_level_at_valence_band_top_eV": {"+1": -0.05, "0": 1.14, "-1": 1.99}, "formation_energy_with_fermi_level_in_mid_gap_eV": 0.76, "growth_for_these_energies": {"favours_the_defect": "most", "chemical_potentials_from_elements_at_0_K_eV": {"Te": 0.0, "Sb": -0.36}, "in_equilibrium_with": ["elemental Te", "solid SbS₂ (structure by analogy)"]}, "capture_of_a_carrier": {"charge_before": -1, "captures": "hole", "zero_phonon_line_eV": 0.85, "relaxation_energy_eV": 0.36, "mean_phonon_energy_meV": 19, "huang_rhys_factor": 19.2, "classical_barrier_to_nonradiative_capture_eV": 0.17, "emission_peak_if_radiative_eV": 0.49, "emission_width_at_300_K_eV": 0.33}}, "ground_state": {"method": "r²SCAN+rVV10", "program": "our DFT code", "energy_above_hull_meV_per_atom": 50, "magnetic_order": "none"}, "notes_on_the_results": {"notes": ["Charges from +1 to −1 were calculated, in a supercell of 50 atoms whose images lie 11.2 Å apart. There, at one mean-value k-point, away from Γ, VASP relaxed ten defect structures with PBEsol, and then, with r²SCAN+rVV10, the best at each charge that the defect held. A relaxation stops, often at its first step in the second functional, once it is predicted to gain under 4 meV more in the first or 8 meV in the second, and that gain is counted. One that runs out of steps may have up to 50 meV left. The size correction (after Kumagai and Oba) uses a static permittivity of 9 to 70 by axis. Of two sites it is on the one that is lowest at a charge of +1, by 0.02 eV in PBEsol. Its other charges were started only there, and on another site its levels may differ.", "Aligned by the mean electrostatic potential, HSE06's valence-band top lies 0.23 eV below r²SCAN+rVV10's, and its conduction-band bottom 0.16 eV above r²SCAN+rVV10's, whose gap is 1.21 eV with the supercell's settings. These values leave out spin–orbit coupling, which narrows the ground state's gap by 0.04 eV. Unless it is said below, a deep level stays put while those edges move, so its depth changes by that edge's shift.", "The level (+1/−1) takes more than one electron at once (negative U), and there the charge 0 lies 0.17 eV higher.", "At a charge of +1, it has 5 S at 2.36 to 2.80 Å, where Sb had 5 S at 2.44 to 2.81 Å. At a charge of −1, it has 4 S at 2.54 to 2.84 Å, where Sb had 5 S at 2.44 to 2.81 Å (of which 1 S is now 3.18 Å away).", "At a charge of −1 the defect can capture a hole from the valence-band top, which frees 0.85 eV. The atoms then move, by 4.1 amu^½ Å in mass-weighted distance, and give 0.36 eV to phonons, so the emission peaks at 0.49 eV. Of that relaxation, 0.11 eV is the correction for the cell's size, mostly for the ions' polarisation beyond it. The motion and its forces are only those within the cell. By the forces that set off that motion, the phonons' mean energy is 19 meV, and so the Huang–Rhys factor is 19. That makes the band 0.19 eV wide at half its height in the cold, and 0.33 eV at 300 K. The two states' parabolas cross 0.17 eV up, which is the classical barrier to capture without light. Any error in HSE06's gap passes into these energies. This capture is at the level (0/−1), 0.85 eV above the valence-band top and 0.76 eV below the conduction-band bottom. That isn't among the levels above, since the state at a charge of 0 misses being stable by 0.17 eV where it comes nearest. In that state, with one unpaired electron and 71% of the atoms' spin on one Te and one S, it has 5 S at 2.54 to 2.83 Å, where Sb had 5 S at 2.44 to 2.81 Å. Stiff modes rule the phonons' mean energy, so the Huang–Rhys factor is a lower bound. In our tests in GaN, this method's emission peaks were 0.15 to 0.9 eV too low.", "With the Fermi level less than 0.05 eV above the valence-band top its energy is below zero, so it would form until it had pushed the Fermi level back.", "The remaining notes are on the crystal's structure and ground state.", "The crystal's relaxation moved far from the starting structure.", "Started from a learned potential's guess instead, DFT relaxes the crystal into another form, with space group C2/m and 26.08 Å³ per atom, which is 12 meV per atom lower.", "The crystal lies 50 meV per atom above another structure of this formula, one from the Materials Project in space group Pnma."], "on_the_method": {"known_error": "Twenty donors' levels were 0.15 eV from measured ones on average, but the seven deeper than 0.1 eV were 0.4 off and the worst 1.4; formation energies were 0.5 eV off for Schottky and Frenkel pairs, nearly all in halides, and a like calculation of neutral oxygen vacancies was 0.8 eV off."}}, "run_times": {"this_property": ["Our DFT code, r²SCAN single point, 2 runs (10 atoms): 7 s (36 k-points) and 14 s (144 k-points) on 4 vCPUs (AMD EPYC).", "Our DFT code, r²SCAN single point with band energies (10 atoms, 36 k-points, bands at 98 k-points): 6 s on 16 vCPUs (AMD EPYC).", "Our DFT code, r²SCAN single point with band energies, 2 runs (10 atoms, 36 k-points): 9 s (bands at 15 k-points) and 12 s (bands at 31 k-points) on 4 vCPUs (AMD EPYC).", "Our DFT code, HSE06 single point with band energies (10 atoms, 60 k-points, bands at 3 k-points): 2.5 min on 16 vCPUs (AMD EPYC).", "Our DFT code, r²SCAN single point with band energies (10 atoms, 96 k-points, bands at 4 k-points): 12 s on 4 vCPUs (Intel Xeon).", "Our DFT code, r²SCAN DFPT Γ-point phonons, permittivity and Born charges with their ground state (10 atoms, 96 k-points, further k-points of its own for the field's response): 47 s on 16 vCPUs (AMD EPYC).", "Our DFT code, r²SCAN DFPT Γ-point phonons with their ground state (10 atoms, 405 k-points): 82 s on 16 vCPUs (AMD EPYC).", "pydefect, finite-size charge corrections, 10 runs: 2 to 3 s each on 4 vCPUs (AMD EPYC), summing to 26 s.", "Its runs, timed or not, include those on the perfect crystal, and any on an element, but not those behind its hull of competing phases."]}}